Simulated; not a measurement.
{"formula": "Cs2NaTlF6", "space_group": "Fm-3m", "property": "effective masses", "method": {"name": "r²SCAN without spin–orbit coupling or phonons, as the bare bands' conductivity masses, averaged over each edge's carriers at 300 K", "program": "The DFT code and BoltzTraP2 26.3.1", "known_error": "We have no test on bands as narrow as its holes', whose masses depend strongly on the functional, and whose real carriers often hop as small polarons, while in our tests the electrons' masses of 12 semiconductors were 8% off HSE06's."}, "notes": ["The distance to the next band is the least at one k-point, among the states within 0.1 eV of the edge.", "Spin–orbit coupling on its heavy atoms can change the masses markedly.", "The remaining notes are on the crystal's structure and ground state.", "The gap of a halide in r²SCAN is typically 25 to 35% too narrow, by our tests."], "structure": {"cell": {"a": 8.99}, "sites": [["Cs", "8c", 0.25, 0.25, 0.25], ["Na", "4a", 0, 0, 0], ["Tl", "4b", 0.5, 0.5, 0.5], ["F", "24e", 0.2576, 0, 0]], "relaxed_in": "r²SCAN", "starting_structure": "a calculated one from the Materials Project"}, "values": {"electron_mass_mₑ": 0.83, "electron_density_of_states_mass_mₑ": 0.8, "effective_density_of_conduction_states_at_300_K_per_cm3": 1.8e+19, "conduction_bottom_at": "Γ", "distance_to_the_next_conduction_band_eV": 4.43, "hole_mass_mₑ": 15, "hole_density_of_states_mass_mₑ": 30, "effective_density_of_valence_states_at_300_K_per_cm3": 4.1e+21, "valence_top_at": "Γ", "distance_to_the_next_valence_band_eV": 0.0}, "ground_state": {"method": "r²SCAN", "program": "dft", "energy_above_hull_meV_per_atom": 0, "magnetic_order": "none"}, "notes_on_the_results": {"notes": ["Two bands meet at the valence top."]}, "run_times": {"this_property": ["r²SCAN single point with band energies, 4 runs (10 atoms, 4×4×4 k-mesh): from 4 s (bands at 1 k-point) to 14 s (bands at 106 k-points) on 4 vCPUs (AMD EPYC), summing to 33 s.", "r²SCAN single point with band energies, 2 runs (10 atoms, 4×4×4 k-mesh, bands at 320 k-points): 7 to 10 s each on 16 vCPUs (AMD EPYC).", "BoltzTraP2, band interpolation and Boltzmann transport (10 atoms, 12 bands, 165 irreducible k-points): 6 s on 4 vCPUs (AMD EPYC).", "Together these used 7.1 vCPU-minutes."]}}